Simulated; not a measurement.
{"formula": "ThIn3", "space_group": "Pm-3m", "property": "orbital make-up of the electronic states", "method": {"name": "r²SCAN, with Löwdin's projections of the states", "program": "our DFT code", "known_error": "In our tests on 61 crystals, our DFT code and VASP agreed within 0.05 eV on a centre and 1 point on a share nine times in ten, but another choice of orbitals often changes a share by 10 to 60% of itself, and typically moves a centre by 0.1 eV, or by 0.3 for an early metal's d and 0.7 for a metal's p."}, "notes": ["Our DFT code projects the states on free atoms' orbitals, made orthogonal by Löwdin's method, and our own script averages over energy, so counts and shares are approximate.", "A shell's centre is the mean energy of the middle 80% of its filled states, over all its element's atoms, and its marks are the means around their 10% and 90% points. Its count includes its share of the bonds, so a formally empty shell has one too.", "Energies are from the Fermi level, and states are counted down to −12 eV, or −17 for Th 6d, In 5s and In 5p. A shell may have gaps between its marks, so its centre is a mean and needn't be a level. Weight in a distant band can pull a mark far out, and the centre too.", "Densities of states are of both spins, and are converged to about 5%, except beside narrow peaks and in dips. Those at the Fermi level are averaged over about 0.1 eV, so beside a steep edge they take in its tail.", "The rest of the states lies in shells that aren't named, such as most elements' outer s, or in no orbital, as between the atoms. Most metals' empty p shells aren't projected on, so their neighbours' counts and shares take in part of that weight.", "The d shell of Th is wide enough to take in part of the neighbours' states, so its weight in the filled states and at the Fermi level can be too high.", "The f shell of Th is empty in the free atom, so its count is mixed in from other states, and its weight in the filled states and at the Fermi level depends much on the projection.", "These states are calculated without spin–orbit coupling, which would split In 5p, Th 5f and Th 6d."], "structure": {"cell": {"a": 4.724}, "sites": [["Th", "1a", 0, 0, 0], ["In", "3c", 0, 0.5, 0.5]], "relaxed_in": "r²SCAN", "starting_structure": "a calculated one from the Materials Project"}, "values": {"filled_shells": {"Th 6d": {"electrons_per_atom": 3.1, "centre_eV": -2.42, "lower_mark_eV": -5.9, "upper_mark_eV": -0.6}, "Th 5f": {"electrons_per_atom": 0.4, "centre_eV": -1.05, "lower_mark_eV": -3.7, "upper_mark_eV": -0.1}, "In 5s": {"electrons_per_atom": 1.1, "centre_eV": -5.34, "lower_mark_eV": -7.9, "upper_mark_eV": -2.0}, "In 5p": {"electrons_per_atom": 1.8, "centre_eV": -2.82, "lower_mark_eV": -6.8, "upper_mark_eV": -0.7}}, "states_at_the_fermi_level_per_eV_per_atom": 0.57, "mean_states_per_eV_per_atom_in_ranges_from_the_fermi_level": {"−1.5 to 0 eV": 0.51, "−0.3 to 0 eV": 0.49, "0 to 0.3 eV": 0.55, "0 to 1.5 eV": 0.77}, "shares_at_the_fermi_level_percent": {"In 5p": 40, "Th 6d": 23, "Th 5f": 22, "In 5s": 13, "the rest": 3}, "states_at_the_fermi_level_per_eV_per_atom_of_its_element": {"Th 6d": 0.52, "Th 5f": 0.49, "In 5s": 0.097, "In 5p": 0.3}}, "ground_state": {"method": "r²SCAN", "program": "our DFT code", "energy_above_hull_meV_per_atom": 0, "magnetic_order": "none"}, "notes_on_the_results": {"notes": ["Within 1.5 eV of the Fermi level the density of states, per eV and atom and averaged over about 0.1 eV, is highest (1.03) at +1.20 eV. Within 1.5 eV of the Fermi level it is lowest (0.31) at −0.35 eV."]}, "run_times": {"this_property": ["Our DFT code, r²SCAN single point with density of states (4 atoms, 8×8×8 k-mesh, 14×14×14 k-mesh for the density of states): 12 s on 4 vCPUs (AMD EPYC)."]}}